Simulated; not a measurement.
{"formula": "CaAl2S4", "space_group": "Cccm", "property": "Bader charges", "method": {"name": "r²SCAN, with Bader's analysis of the density", "program": "our DFT code", "known_error": "In our tests on over 100 crystals, our DFT code's and VASP's mean charges of an element differed by 0.01 e in the median, and by about 0.3 e at most, in perchlorates, where our DFT code's match a calculation with all the electrons."}, "notes": ["A Bader charge is not an oxidation state: in a salt it's usually smaller, and in an alloy it also counts how the atoms share the space.", "Our own script averages the atoms' charges, and gives any maximum of the density on a bond between two like atoms of a non-metal or metalloid to those atoms.", "The remaining notes are on the crystal's structure and ground state.", "The gap in r²SCAN is typically 20 to 30% too narrow, by our tests."], "caution": "The crystal's structure or ground state is in some doubt; see the notes after the results.", "structure": {"cell": {"a": 5.938, "b": 10.189, "c": 10.188}, "sites": [["Ca", "4a", 0, 0, 0.25], ["Al", "8l", 0.0012, 0.2631, 0], ["S", "8k", 0.25, 0.25, 0.1674], ["S", "8l", 0.23, 0.9163, 0]], "relaxed_in": "r²SCAN", "starting_structure": "a calculated one from the Alexandria database"}, "values": {"mean_charges_e": {"Ca": 1.59, "Al": 2.35, "S": -1.57}, "mean_basin_volumes_Å3": {"Ca": 14.5, "Al": 5.0, "S": 32.0}}, "ground_state": {"method": "r²SCAN", "program": "our DFT code", "energy_above_hull_meV_per_atom": 14, "magnetic_order": "none"}, "notes_on_the_results": {"notes": ["The remaining notes are on the crystal's structure and ground state.", "The crystal lies 14 meV per atom above another structure of this formula, one from the Materials Project in space group Fddd."]}, "run_times": {"this_property": ["Our DFT code, r²SCAN single point with Bader charges (14 atoms, 120 k-points): 20 s on 4 vCPUs (AMD EPYC)."]}}